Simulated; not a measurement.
{"formula": "Cu2ZnGeTe3S", "space_group": "Cm", "property": "point defect", "of": {"defect": "interstitial H"}, "method": {"name": "HSE06 supercell at one k-point, with the atoms held where r²SCAN+rVV10 left them after a search in PBEsol, and corrected for its size", "program": "VASP 6.6.1, with our DFT code for the band gap and the permittivities, and pydefect 0.10.1 for the correction", "known_error": "Hydrogen's levels were 0.09 eV from measured ones on average in eight semiconductors; those tests had no host whose gap r²SCAN closes."}, "notes": ["A shallow level's depth isn't the hybrid's own, since the model takes its mass and permittivity from the study in r²SCAN.", "The remaining notes are on the crystal's structure and ground state.", "r²SCAN+rVV10 puts Cu's and Ag's filled d levels too high, so such a compound's gap is typically 0.6 to 1.1 eV too narrow, and can close."], "caution": "Some of these results are doubtful; see the notes after them.", "values": {"host_band_gap_eV": 0.49, "stable_charges": [1, 0], "transition_levels": [{"charges": "+1/0", "above_valence_band_eV": 0.46, "below_conduction_band_eV": 0.02, "kind": "shallow donor"}]}, "structure": {"cell": {"a": 8.185, "b": 8.263, "c": 7.051, "beta": 124.96}, "sites": [["Cu", "4b", 0, 0.2235, 0], ["Zn", "2a", 0.4655, 0, 0.4591], ["Ge", "2a", 0.0059, 0, 0.4673], ["Te", "2a", 0.613, 0, 0.2034], ["Te", "4b", 0.1221, 0.2503, 0.7407], ["S", "2a", 0.112, 0, 0.2246]], "relaxed_in": "r²SCAN+rVV10", "starting_structure": "a calculated one from the Open Quantum Materials Database"}, "ground_state": {"method": "r²SCAN+rVV10", "program": "our DFT code", "energy_above_hull_meV_per_atom": 61, "magnetic_order": "none"}, "notes_on_the_results": {"notes": ["Charges from +1 to −1 were calculated, in a supercell of 48 atoms whose images lie 10.9 Å apart. There, at one mean-value k-point, away from Γ, VASP relaxed twelve defect structures with PBEsol, and then, with r²SCAN+rVV10, the best at each charge that the defect held. A relaxation stops, often at its first step in the second functional, once it is predicted to gain under 4 meV more in the first or 8 meV in the second, and that gain is counted. One that runs out of steps may have up to 50 meV left. The size correction (after Kumagai and Oba) uses a static permittivity of 10.8 to 11.8 by axis, from our DFT code's perturbation theory with r²SCAN. That functional gives this crystal next to no gap, so the permittivity is a rough one, from a coarse k-mesh that avoids the points of high symmetry, and with the response to a field in HSE06.", "VASP then ran HSE06 on three of the defect's structures and on the perfect cell, with the atoms held. Those are the states that were stable in r²SCAN or might become so, and the hybrid hasn't tested any other charge. The valence-band top is the perfect cell's highest level, moved by r²SCAN's step from its k-point to the true top, and the gap of 0.5 eV is HSE06's by our DFT code. Spin–orbit coupling is left out, and may narrow that gap by up to a few tenths of an eV.", "As the Fermi level rises through the gap, the defect's charge goes from +1 to 0. (+1/0) is shallow: no deeper state of its electron was found, and a hydrogen-like model with a calculated band mass of 0.23 free-electron masses binds it by roughly 0.024 eV. No negative state was found to be stable in the gap (though the crossing (+1/−1) lies only 0.11 eV inside the conduction band).", "Counting from the valence-band top, the study from r²SCAN+rVV10's energies, in the same gap, has (+1/0) shallow, about 0.024 eV from the conduction-band bottom by a hydrogen-like model.", "At a charge of +1, it has 1 Cu at 1.62 Å and 1 Te at 1.82 Å.", "Only its likeliest places were calculated, so a lower one may have been missed. With so narrow a gap in r²SCAN the bands are far from parabolic, so the band mass is rough, and so is a shallow level's depth. Only the nearest neighbours are listed, so longer bonds may be left out.", "In r²SCAN+rVV10 the crystal's bands meet or nearly do, so its step to the valence-band top is rough."]}, "run_times": {"this_property": ["Our DFT code, r²SCAN single point, 2 runs (8 atoms): 25 s (60 k-points) and 35 s (200 k-points) on 4 vCPUs (Intel Xeon).", "Our DFT code, r²SCAN single point with band energies, 4 runs (8 atoms): from 14 s (100 k-points, bands at 4 k-points) to 1.8 min (128 k-points, bands at 1,053 k-points) on 4 vCPUs (Intel Xeon), summing to 3.5 min.", "Our DFT code, HSE06 single point with band energies, 2 runs (8 atoms, 75 k-points): 76 s (bands at 5 k-points) and 1.9 min (bands at 3 k-points) on 16 vCPUs (AMD EPYC).", "Our DFT code, HSE06 single point (8 atoms, 75 k-points): 72 s on 16 vCPUs (AMD EPYC).", "Our DFT code, r²SCAN DFPT permittivity and Born charges with their ground state, stopped by an error (8 atoms, 45 k-points): 2.5 min on 16 vCPUs (AMD EPYC).", "Our DFT code, HSE06 DFPT permittivity and Born charges with their ground state (8 atoms, 45 k-points): 14 min on 16 vCPUs (AMD EPYC).", "Our DFT code, r²SCAN DFPT Γ-point phonons with their ground state (8 atoms, 45 k-points): 30 min on 4 vCPUs (AMD EPYC 9R45).", "pydefect, finite-size charge corrections, 14 runs: 2 to 3 s each on 4 vCPUs, summing to 32 s.", "Its runs, timed or not, include those on the perfect crystal, and the semilocal search for the defect's structures."]}}